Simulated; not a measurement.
{"formula": "La2InGa", "space_group": "Fm-3m", "property": "plasma frequency and Fermi velocity", "method": {"name": "r²SCAN", "program": "The DFT code and BoltzTraP2 26.3.1", "known_error": "In our tests on 28 metals, its plasma frequencies missed the measured ones by 13% in the median and were mostly too high, most of all in the magnets Fe and FeSn, at 1.7 and 2.6 times the measured."}, "notes": ["BoltzTraP2 interpolated the bands from 413 irreducible k-points. The sums over the Fermi surface are at 300 K, without spin–orbit coupling. The plasma frequency is Drude's, unscreened. All electrons are taken to have one mean free path λ, which isn't calculated. Correlations that make electrons heavier are left out."], "structure": {"cell": {"a": 7.745}, "sites": [["La", "8c", 0.25, 0.25, 0.25], ["In", "4a", 0, 0, 0], ["Ga", "4b", 0.5, 0.5, 0.5]], "relaxed_in": "r²SCAN", "starting_structure": "a calculated one from the Alexandria database"}, "values": {"plasma_frequency_eV": 3.43, "rms_fermi_velocity_1e5_m_per_s": 5.56, "resistivity_times_mean_free_path_1e-16_ohm_m2": 28.2}, "ground_state": {"method": "r²SCAN", "program": "dft", "energy_above_hull_meV_per_atom": 68, "magnetic_order": "none"}, "notes_on_the_results": {"notes": ["On their own k-mesh, these sums have 0.42 states per eV and atom at the Fermi level."]}, "run_times": {"this_property": ["r²SCAN single point with band energies, 7 runs (4 atoms, 7×7×7 k-mesh): from 4 s (bands at 35 k-points) to 19 s (bands at 413 k-points) on 4 vCPUs, summing to 87 s.", "BoltzTraP2, band interpolation and Boltzmann transport, 4 runs (4 atoms, 4 bands): from 6 s (35 irreducible k-points) to 10 s (413 irreducible k-points) on 4 vCPUs (AMD EPYC), summing to 33 s.", "Together these used 8.0 vCPU-minutes."]}}